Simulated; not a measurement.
{"conductor": "Cu (fcc)", "boundary": "Σ7 (111) twist boundary", "disorientation_deg": 38.2, "guest": "Si", "series": ["The resistance that guests add to the Σ7 (111) twist boundary of Cu (fcc)", "The resistance that Si adds to conductors' grain boundaries"], "method": "Landauer transmission at zero bias between two semi-infinite perfect crystals, from plane-wave PAW DFT in our DFT code, in r²SCAN, PBEsol and LAK (the meta-GGA of Lebeda, Aschebrock and Kümmel), all on one structure. The junction's potential comes from a slab of 161 atoms, with about 15 Å or more of each crystal, k-points that span 38 Å or more, a Gaussian smearing of 0.1 eV and no search for lower electronic states. Each crystal's potential comes from a bulk run of its own. The plane waves fade out smoothly around 450 eV in r²SCAN, 360 eV in PBEsol and 570 eV in LAK. The conductance per area, G, is averaged over the electrons' energies at 300 K, with the atoms at rest, and is summed over 899 inequivalent k-points in r²SCAN, which the program refined. With G₁ and G₂ the perfect crystals' ballistic conductances, the specific resistance is 1/G − (1/G₁ + 1/G₂)/2, a formula that takes the arriving electrons' directions to be randomised. 1 fΩ m² is 10⁻¹⁵ Ω m². Those sizes and methods are of the cell with 2.58 guests per nm². The clean boundary has the same cutoffs, in its own repeat.", "structure_found_by": "The clean boundary is flat, ordered and at 0 K. 3,445 trials on interatomic potentials, ranked by the learned potential PET-MAD, proposed its forms. r²SCAN relaxed the best in a periodic bicrystal, whose boundaries are about 14 Å apart, and this is the lowest that ended soundly, or the simplest that ties with it. It was then set between two perfect crystals at r²SCAN's lattice, which were held at the offset of that bicrystal's grains, and r²SCAN relaxed the 19 Å between them again, in a slab with about 7 Å or more of each. At 0.86 guests per nm², a learned potential proposed the guest's sites, r²SCAN relaxed 16 of them, and the lowest sound one was taken. Each denser cell starts from that site in a smaller repeat, with no new search, so it needn't be the lowest form at its coverage, and whether it would form wasn't calculated. Every cell was relaxed as a bicrystal with guests at one of its two boundaries, whose grains could part and slide, and then between perfect crystals as the clean one was. The guests are an ordered array, and not a random one. The dilute guest had no moment over 0.1 μB, so no cell has spin.", "tests": "On 15 ordered grain boundaries in 11 conductors, 25 Å of each crystal in the slab changed the resistance by at most 0.5%. Relaxing a region about 10 Å thicker around each of those boundaries changed its resistance by at most 2%. As a second code, SIESTA with TBtrans repeated 200 of our smaller ordered boundaries in PBEsol, on the same structures and by the same formula. Of those, 95 had a guest, and 183 were drawn at random. It gave no result on 2 more. Our DFT code's whole resistance differed from SIESTA's by a median 1.3%, and by at most 20%. In seven null tests, in which the guest was the host's own atom in a shaken supercell, the resistance came within 1.5% of the clean boundary's, and our margin for a real change is twice that. Without the refined run, what the guests add in the main method moved by a median 0.2% of the clean boundary's resistance, and by at most 3%, in 51 cells of 19 cases. A null test at copper's coherent twin was then 3.6% off, so without that run the margin is 7% at a boundary that reflects under a tenth.", "lab_check": "We found no usable measurement of what a known amount of an impurity adds to a boundary's resistance. On elemental metals' clean boundaries this method missed its lab check, as in earlier studies, since real polycrystals resisted up to several times as much.", "the_dilute_site": {"about": "In r²SCAN, PBEsol and RPBE, on r²SCAN's structures, scaled to each method's lattice, at a fixed length and at 0 K. A negative energy favours the boundary over the guest's lowest site in the bulk. In 20 tests, twice the area moved such an energy by about 0.04 eV on average (3 to 6% of the mean size), and by 0.2 eV at most. The lab check above isn't of these energies.", "sort": "in place of Cu", "distance_from_the_boundary's_plane_A": 1.08, "segregation_energy_eV": {"r²SCAN": -0.12, "PBEsol": -0.12, "RPBE": -0.09}}, "by_coverage": [{"guests_per_nm2": 0.86, "guests'_spacing_along_their_rows_and_between_those_A": [11.6, 10.0], "doubts": ["Some of these results are doubtful; see the notes after them."], "results": {"r²SCAN": {"specific_resistance_fOhm_m2": 0.107, "conductance_per_fOhm_m2": 0.997, "perfect_crystal's_ballistic_conductance_per_fOhm_m2": 1.12, "percent_of_channels_reflected": 10.7, "percent_that_must_reflect_for_want_of_a_channel_at_the_same_wavevector_of_this_cell": 1.0, "program's_estimate_of_the_k_sum's_error_in_the_conductance_percent": 0.6}, "PBEsol": {"specific_resistance_fOhm_m2": 0.106, "conductance_per_fOhm_m2": 0.997, "perfect_crystal's_ballistic_conductance_per_fOhm_m2": 1.12, "percent_of_channels_reflected": 10.6, "percent_that_must_reflect_for_want_of_a_channel_at_the_same_wavevector_of_this_cell": 1.0, "program's_estimate_of_the_k_sum's_error_in_the_conductance_percent": 0.6}, "LAK": {"specific_resistance_fOhm_m2": 0.11, "conductance_per_fOhm_m2": 0.9936, "perfect_crystal's_ballistic_conductance_per_fOhm_m2": 1.12, "percent_of_channels_reflected": 10.9, "percent_that_must_reflect_for_want_of_a_channel_at_the_same_wavevector_of_this_cell": 1.0, "program's_estimate_of_the_k_sum's_error_in_the_conductance_percent": 0.6}}, "clean_boundary's_specific_resistance_fOhm_m2": {"r²SCAN": 0.104, "PBEsol": 0.106, "LAK": 0.105}, "added_resistance_fOhm_m2": {"r²SCAN": 0.003, "PBEsol": 0.0, "LAK": 0.005}, "added_as_percent_of_the_clean": {"r²SCAN": 3, "PBEsol": 0, "LAK": 5}, "agreement": "The change is within our margin of 3% in some of the methods.", "in_r²SCAN": {"guest's_neighbours_within_1.25_times_its_shortest_bonds_A": {"Cu": [2.43, 2.46, 2.46, 2.46, 2.5, 2.52, 2.52, 2.53, 2.54, 2.57, 2.57, 3.0]}, "widening_over_the_clean_boundary_A": 0.0, "grains'_slide_from_the_start_A": 0.9, "largest_change_in_a_distance_under_3.5_A_from_the_start_A": 1.27, "guest's_Bader_charge_e": 0.1}, "notes_on_the_results": {"doubts": ["From its start at the searched site the grains slid by 0.9 Å, and neighbours' distances changed by up to 1.3 Å. So the boundary has changed its form, and the added resistance includes that.", "In r²SCAN and PBEsol and LAK this cell or the clean one lacks the second, refined self-consistent run, so their difference is less sure."]}}, {"guests_per_nm2": 2.58, "guests'_spacing_along_their_rows_and_between_those_A": [6.7, 5.8], "doubts": ["Some of these results are doubtful; see the notes after them."], "results": {"r²SCAN": {"specific_resistance_fOhm_m2": 0.17, "conductance_per_fOhm_m2": 0.9372, "perfect_crystal's_ballistic_conductance_per_fOhm_m2": 1.11, "percent_of_channels_reflected": 15.9, "percent_that_must_reflect_for_want_of_a_channel_at_the_same_wavevector_of_this_cell": 4.0, "program's_estimate_of_the_k_sum's_error_in_the_conductance_percent": 0.4}, "PBEsol": {"specific_resistance_fOhm_m2": 0.165, "conductance_per_fOhm_m2": 0.9412, "perfect_crystal's_ballistic_conductance_per_fOhm_m2": 1.11, "percent_of_channels_reflected": 15.5, "percent_that_must_reflect_for_want_of_a_channel_at_the_same_wavevector_of_this_cell": 4.0, "program's_estimate_of_the_k_sum's_error_in_the_conductance_percent": 0.3}, "LAK": {"specific_resistance_fOhm_m2": 0.179, "conductance_per_fOhm_m2": 0.9293, "perfect_crystal's_ballistic_conductance_per_fOhm_m2": 1.11, "percent_of_channels_reflected": 16.6, "percent_that_must_reflect_for_want_of_a_channel_at_the_same_wavevector_of_this_cell": 4.0, "program's_estimate_of_the_k_sum's_error_in_the_conductance_percent": 0.5}}, "clean_boundary's_specific_resistance_fOhm_m2": {"r²SCAN": 0.104, "PBEsol": 0.106, "LAK": 0.105}, "added_resistance_fOhm_m2": {"r²SCAN": 0.066, "PBEsol": 0.059, "LAK": 0.074}, "added_as_percent_of_the_clean": {"r²SCAN": 64, "PBEsol": 56, "LAK": 71}, "agreement": "All 3 methods with a value have it raise the resistance, by 56% to 71%.", "in_r²SCAN": {"guest's_neighbours_within_1.25_times_its_shortest_bonds_A": {"Cu": [2.46, 2.47, 2.5, 2.5, 2.51, 2.55, 2.55, 2.55, 2.56, 2.56, 2.56, 2.6]}, "widening_over_the_clean_boundary_A": -0.01, "grains'_slide_from_the_start_A": 0.38, "largest_change_in_a_distance_under_3.5_A_from_the_start_A": 1.68, "guest's_Bader_charge_e": 0.07}, "notes_on_the_results": {"doubts": ["From its start at the searched site the grains slid by 0.4 Å, and neighbours' distances changed by up to 1.7 Å. So the boundary has changed its form, and the added resistance includes that.", "In r²SCAN and PBEsol and LAK this cell or the clean one lacks the second, refined self-consistent run, so their difference is less sure."]}}], "the_boundary": {"about": "In r²SCAN, for the clean boundary in the periodic bicrystal. A bond joins atoms within 3.05 Å. An atom is disturbed if its neighbours lie, as a root mean square, over a tenth of the shortest bond from their places in either grain.", "lattice_constants_A": [3.576, 3.576, 3.576], "energy_J_m2": 0.41, "excess_volume_A3_per_A2": 0.11, "repeat's_area_A2": 38.8, "the_boundary's_plane_is": "no mirror or glide plane", "disturbed_atoms_per_nm2": 36.1, "net_bonds_missing_per_nm2": 5.2, "shortest_distances_A": {"bicrystal": {"Cu–Cu": 2.35}, "bulk": {"Cu–Cu": 2.53}}}, "structure_at_2.58_guests_per_nm2": {"guest's_place_among_the_atoms_between_counted_from_0": 34, "repeat_in_the_plane_A": [[6.6894, 0.0, 0.0], [3.3447, 5.7932, 0.0]], "lower_crystal": {"fills_the_heights_below_A": 3.157, "vectors_A": [[0.4778, -2.4828, 0.0], [2.3891, -0.8276, 0.0], [0.9556, -1.1035, 2.0644]], "atoms_A": [["Cu", 5.186, 5.31, 6.254]]}, "atoms_between_A": [["Cu", 0.887, 0.62, 4.189], ["Cu", 6.62, 5.586, 4.189], ["Cu", 9.01, 4.758, 4.189], ["Cu", 4.709, 3.931, 4.189], ["Cu", 7.098, 3.103, 4.189], ["Cu", 2.798, 2.275, 4.189], ["Cu", 5.187, 1.448, 4.189], ["Cu", 3.274, 3.655, 6.253], ["Cu", 3.754, 1.17, 6.253], ["Cu", 7.577, 4.482, 6.252], ["Cu", 5.186, 5.309, 6.254], ["Cu", 6.143, 0.347, 6.254], ["Cu", 5.666, 2.828, 6.254], ["Cu", 1.366, 1.998, 6.255], ["Cu", 4.231, 2.55, 8.315], ["Cu", 3.75, 5.034, 8.319], ["Cu", 6.144, 4.208, 8.32], ["Cu", 6.624, 1.728, 8.321], ["Cu", 8.532, 3.376, 8.321], ["Cu", 2.324, 0.89, 8.321], ["Cu", 4.713, 0.068, 8.321], ["Cu", 4.698, 3.934, 10.375], ["Cu", 0.886, 0.621, 10.378], ["Cu", 5.198, 1.461, 10.381], ["Cu", 2.803, 2.256, 10.381], ["Cu", 9.003, 4.739, 10.389], ["Cu", 6.643, 5.583, 10.392], ["Cu", 7.094, 3.118, 10.393], ["Cu", 5.251, 5.357, 12.421], ["Cu", 6.133, 0.261, 12.426], ["Cu", 1.294, 2.034, 12.443], ["Cu", 3.314, 3.631, 12.454], ["Cu", 5.653, 2.823, 12.461], ["Cu", 3.754, 1.197, 12.468], ["Si", 7.59, 4.477, 12.495], ["Cu", 6.758, 3.351, 14.577], ["Cu", 4.33, 2.519, 14.581], ["Cu", 3.861, 0.006, 14.586], ["Cu", 9.086, 4.203, 14.602], ["Cu", 2.014, 1.633, 14.656], ["Cu", 6.282, 0.942, 14.674], ["Cu", 4.745, 4.967, 14.684], ["Cu", 8.16, 3.065, 16.674], ["Cu", 6.257, 4.725, 16.679], ["Cu", 8.645, 5.553, 16.683], ["Cu", 5.771, 2.266, 16.688], ["Cu", 3.404, 1.403, 16.689], ["Cu", 3.843, 3.883, 16.697], ["Cu", 1.0, 0.586, 16.719], ["Cu", 7.689, 4.447, 18.751], ["Cu", 4.826, 1.139, 18.753], ["Cu", 5.295, 3.625, 18.753], ["Cu", 2.905, 2.786, 18.753], ["Cu", 7.208, 1.969, 18.756], ["Cu", 2.436, 0.307, 18.758], ["Cu", 3.384, 5.273, 18.761], ["Cu", 4.821, 4.999, 20.821], ["Cu", 3.866, 0.033, 20.82], ["Cu", 6.254, 0.861, 20.821], ["Cu", 1.954, 1.688, 20.82], ["Cu", 4.343, 2.516, 20.819], ["Cu", 6.732, 3.344, 20.82], ["Cu", 2.432, 4.17, 20.82]], "upper_crystal": {"fills_the_heights_above_A": 21.852, "vectors_A": [[1.9113, -1.6552, 0.0], [2.3891, 0.8276, 0.0], [1.4334, -0.2759, 2.0644]], "atoms_A": [["Cu", 3.388, 5.274, 18.756]]}}, "run_times": ["r²SCAN relaxation between two leads, in our DFT code (105 atoms): 12 s on one H200.", "r²SCAN relaxation of a bicrystal and its third vector, in our DFT code, 4 runs (91 to 273 atoms): 132 to 1,141 s each on 32 vCPUs (AMD EPYC, Intel Xeon).", "r²SCAN relaxation between two leads, in our DFT code (315 atoms): 38 s on one H100.", "r²SCAN transmission in our DFT code, 3 runs (161 to 483 atoms): 160 to 917 s each on one H100.", "PBEsol transmission in our DFT code, 3 runs (161 to 483 atoms): 136 to 727 s each on one H100.", "LAK transmission in our DFT code, 3 runs (161 to 483 atoms): 173 to 2,864 s each on one H100.", "r²SCAN relaxation between two leads, in our DFT code (105 atoms): 556 s on 32 vCPUs (Intel Xeon)."]}